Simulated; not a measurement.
{"formula": "Mg2Rh5ZnSi2", "space_group": "P4/mbm", "property": "electric field gradients and quadrupole couplings", "method": {"name": "r²SCAN", "program": "dft", "known_error": "In our tests on 74 crystals, 83 quadrupole couplings of various elements lay typically 10% from the measured ones, and within 25% four times in five, though small ones can be far off."}, "notes": ["The gradients are for atoms at rest. Vzz is the tensor's principal value of largest size. A coupling is the size of eQVzz/h, for the isotope's tabulated quadrupole moment Q (Stone, IAEA, INDC(NDS)-0833, 2021). A site's number counts its element's sites in the structure's order."], "caution": "Some of these results are doubtful; see the notes after them.", "structure": {"cell": {"a": 9.597, "c": 3.142}, "sites": [["Mg", "4g", 0.1708, 0.6708, 0], ["Rh", "2c", 0, 0.5, 0.5], ["Rh", "8j", 0.072, 0.2031, 0.5], ["Zn", "2a", 0, 0, 0], ["Si", "4g", 0.3683, 0.8683, 0]], "relaxed_in": "r²SCAN", "starting_structure": "a calculated one from the Alexandria database"}, "values": {"sites": {"Mg": {"Vzz_1e21_V_per_m2": -0.75, "asymmetry": 0.95, "isotope": "25Mg", "quadrupole_coupling_size_MHz": 3.59, "highest_NQR_line_MHz": 0.958}, "Rh1": {"Vzz_1e21_V_per_m2": 4.56, "asymmetry": 0.33}, "Rh2": {"Vzz_1e21_V_per_m2": -4.05, "asymmetry": 0.57}, "Zn": {"Vzz_1e21_V_per_m2": 0.92, "asymmetry": 0.0, "Vzz_axis": "along c", "isotope": "67Zn", "quadrupole_coupling_size_MHz": 2.72, "highest_NQR_line_MHz": 0.816}, "Si": {"Vzz_1e21_V_per_m2": 1.36, "asymmetry": 0.62}}}, "ground_state": {"method": "r²SCAN", "program": "dft", "energy_above_hull_meV_per_atom": 24, "magnetic_order": "none"}, "notes_on_the_results": {"notes": ["At Mg, Rh1, Rh2 and Si, a coarser mesh of k-points may change the gradient by up to a quarter, or by 0.04 × 10²¹ V/m² where it is small.", "Where the asymmetry is near 1, Vzz's sign and axis say little."]}, "run_times": {"this_property": ["r²SCAN single point with electric field gradients, 2 runs (20 atoms): 10 s (324 k-points) and 16 s (640 k-points) on 16 vCPUs (AMD EPYC)."]}}